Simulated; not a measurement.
{"formula": "LiIn2AsO6", "space_group": "R3", "property": "refractive index and optical absorption", "method": {"name": "r²SCAN by independent particles, moved to HSE06's gap, without excitons, local fields, phonons or spin–orbit coupling", "program": "dft", "known_error": "In our tests on 54 crystals with direct gaps over 1.2 eV, it missed the refractive index measured below the gap by 3% on average, while Abbe numbers were about a quarter too high, and absorption near the edge was often only half the measured."}, "notes": ["The onsets share the error of HSE06's gap. In our tests on 31 oxides and halides of Zn, Cd, Ga, In, Ge, Sn or Sb, HSE06's gap was nearly always narrower than the measured one, by 0.55 eV on average.", "The remaining notes are on the crystal's structure and ground state.", "The gap in r²SCAN is typically 20 to 30% too narrow, by our tests."], "structure": {"cell": {"a": 5.23, "c": 14.025}, "sites": [["Li", "3a", 0, 0, 0], ["In", "3a", 0, 0, 0.2322], ["In", "3a", 0, 0, 0.7416], ["As", "3a", 0, 0, 0.5348], ["O", "9b", 0.0182, 0.7307, 0.6194], ["O", "9b", 0.0553, 0.3554, 0.1326]], "relaxed_in": "r²SCAN", "starting_structure": "a calculated one from the Alexandria database"}, "values": {"refractive_index_at_long_wavelengths": 1.91, "electronic_permittivity": 3.66, "refractive_index_at_589_nm": 1.95, "refractive_index_at_589_nm_by_polarisation": {"across c": 1.96, "along c": 1.92}, "birefringence_at_long_wavelengths": 0.035, "birefringence_at_589_nm": 0.036, "abbe_number": 36, "onset_of_direct_absorption_at_1_per_μm_eV": 4.33, "onset_above_band_gap_eV": 0.58, "onset_of_direct_absorption_at_10_per_μm_eV": 4.98, "direct_absorption_at_589_nm_per_μm": 0, "efficiency_of_an_ideal_solar_cell_0.5_μm_thick_by_direct_absorption_percent": 0.1}, "ground_state": {"method": "r²SCAN", "program": "dft", "energy_above_hull_meV_per_atom": 58, "magnetic_order": "none"}, "notes_on_the_results": {"notes": ["Every transition is moved up by 1.05 eV, which makes the least direct gap 3.78 eV, as in HSE06. The band gap in HSE06 is 3.74 eV, and without phonons nothing is absorbed between the two.", "The transition across r²SCAN's least direct gap, at Γ, is weak: its Kane energy 2|p|²/m is 0.26 eV, as a mean over polarisations (0.39 across c and 0.00 along c). That is summed over the 2 transitions within about 0.03 eV of the lowest. The first transition at that point whose mean Kane energy is 1 eV or more lies 0.57 eV higher.", "Direct absorption that is under 1 per μm, but can still matter in a thick piece, begins at the least direct gap of 3.78 eV.", "The polarisations' onsets lie close together: their spread, from where one reaches 1 per μm to where all do, is 0.02 eV.", "Up to 11 eV, the mean ε₂, smoothed by 0.1 eV, has peaks of 2.9 at 7.4 eV and 2.9 at 7.9 eV."]}, "run_times": {"this_property": ["HSE06 single point with band energies (10 atoms, 98 k-points, bands at 3 k-points): 19 s on 16 vCPUs (Intel Xeon).", "r²SCAN single point with independent-particle optics (10 atoms, 162 k-points, 81-point k-mesh for the optics, 67 bands, k·p interpolation between the k-points): 19 s on 4 vCPUs (Intel Xeon).", "r²SCAN single point with independent-particle optics (10 atoms, 162 k-points, 1 k-point for the optics, 16 empty bands): 12 s on 4 vCPUs (Intel Xeon).", "Together these used 7.1 vCPU-minutes."]}}